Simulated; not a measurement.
{"formula": "MnPd2Au", "space_group": "P4/mmm", "property": "magnetic moments under pressure", "method": {"name": "r²SCAN, from cells of slightly less and more volume with the shape and atoms relaxed, at 0 K", "program": "dft", "known_error": "In our tests of r²SCAN on three strongly magnetic metals, the net moment's fall with pressure was within 12% of the measured one in two of them, but three times too small in YFe₂, and in 29 crystals whose d ln m/d ln V was 1 or more, another meta-GGA found no magnetic order in half, and typically differed by a factor of two in the rest."}, "notes": ["The values leave out spin–orbit coupling.", "The remaining notes are on the crystal's structure and ground state.", "r²SCAN can give a metal moments that are too large, or that the real one lacks, and can choose the wrong order."], "values": {"log_moment_slope_with_log_volume": 0.16, "hydrostatic_bulk_modulus_GPa": 156}, "structure": {"cell": {"a": 4.009, "c": 3.852}, "sites": [["Mn", "1a", 0, 0, 0], ["Pd", "2e", 0, 0.5, 0.5], ["Au", "1c", 0.5, 0.5, 0]], "relaxed_in": "r²SCAN", "starting_structure": "a calculated one from the Alexandria database"}, "ground_state": {"method": "r²SCAN", "program": "dft", "energy_above_hull_meV_per_atom": 0, "magnetic_order": "ferromagnetic"}, "notes_on_the_results": {"notes": ["With 2% less and more volume (steps of 0.02 in ln V), and the shape and atoms relaxed, in the same magnetic order, the pressure changes by +3.29 and −2.95 GPa, which is a bulk modulus of 156 GPa. Each 1% of volume changes a by 0.38% and c by 0.24%.", "The integral of the spin density's size, which is 1.22 μB per atom, changes by −0.33% when squeezed and by +0.30% when stretched, so d ln m/d ln V is 0.16. The net moment changes by −0.021 and +0.020 μB per formula unit."]}, "run_times": {"this_property": ["r²SCAN relaxation in a fixed cell, 7 runs (4 atoms, 3,380 k-points, spin-polarised, 1 step): 9 to 16 s each on 16 vCPUs (AMD EPYC), summing to 90 s."]}}